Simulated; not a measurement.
{"reaction": "ZnH(NEtMe) → ZnH + NEtMe", "what": "Loss of NEtMe from (ethylmethylamido)hydridozinc as a radical, in the gas", "ligands": {"NEtMe": "ethylmethylamido"}, "about": "Each species is calculated as one uncharged molecule in vacuum, in its lowest form found, whatever its form in a real solid, liquid or vapour. Molecules are chosen to fill series, and some have never been made.", "series": ["Loss of NEtMe from MH(NEtMe) as a radical, in the gas", "Loss of X from ZnHX as a radical, in the gas", "Loss of NEtMe from Zn(NEtMe)Z as a radical, in the gas"], "method": {"program": "The DFT code, in Gaussian basis sets, with all electrons and scalar relativity (X2C).", "structures": "Shapes, conformers and spins were searched with the learned potential OrbMol-v2. The lowest few of each spin were then relaxed in PBE0-D3(BJ), which also gave the harmonic vibrations. That used x2c-TZVPPall on C and H, and the energies' basis on other atoms.", "energies": "Single points on those structures, each with a search for lower electronic states, in x2c-TZVPPall (quadruple zeta from K on) with added diffuse functions, and with no counterpoise correction. Open shells are unrestricted, and so is a singlet where that lowers it. Each species has the spin that is lowest in ωB97M-V, which is the main method. ωB97M(2) is a double hybrid.", "CCSD(T)": "On restricted Hartree–Fock orbitals, in x2c-TZVPPall, plus MP2's change on going to x2c-QZVPPall with added diffuse functions. Hf to Hg instead have cc-pwCVTZ-PP and cc-pwCVQZ-PP, with core potentials. The valence is correlated, with any shells just under it, and the rest is frozen. It isn't extrapolated to a complete basis.", "thermal_terms": "An ideal gas at 1 bar, of rigid rotors with PBE0-D3(BJ)'s unscaled harmonic vibrations. The entropy of modes under about 100 cm⁻¹ is damped by Grimme's formula. Only one conformer counts, so entropies and free energies of floppy molecules are rough. All the methods share these terms, and the spin–orbit shift.", "charges_and_bond_orders": "Intrinsic charges and spin populations come from the DFT code's own form of intrinsic atomic orbitals, and bond orders are Wiberg–Mayer indices in similar orbitals.", "spin_orbit_coupling": "Only degenerate radicals' first-order lowering is counted, from their PBE0 orbitals, or for a free atom from the DFT code's built-in PBE atom."}, "check_against_measurements": "This reaction counts as unchecked, as the check had too few cases like it. On 36 measured main-group bond enthalpies (nearly all to H, halogens or alkyls, and none of them to Ga or In), ωB97M-V is off by a mean of 10 kJ/mol (3.1%), and passes the marks that were set beforehand.", "check_of_the_search": "Of 139 random reactions that were searched again, with 2.5 times the effort and other random starts, 0 of 263 species and 2 of 32 saddles came out over 4 kJ/mol lower. The largest fall in a barrier was 41 kJ/mol (13%). The reaction enthalpies moved by a mean of 0.1 kJ/mol (0.04%). That leaves out 1 whose repeat hadn't ended.", "doubts": ["Some of these results are doubtful; see the notes after them."], "products_less_reactants": {"enthalpy_at_298_K_kJ_per_mol": {"ωB97M-V": 294.0, "PBE0-D3(BJ)": 279.1, "r²SCAN-D4": 276.1, "ωB97M(2)": 306.5, "CCSD(T)": 319.4}, "agreement": "The 5 values agree on its sign. They span 43 kJ/mol, or 15% of ωB97M-V's.", "its_parts_kJ_per_mol": {"ωB97M-V electronic energy": 307.4, "spin–orbit shift": 0.0, "PBE0-D3(BJ) zero-point energy": -17.6, "heating to 298 K": 4.3}, "PBE0-D3(BJ)_entropy_at_298_K_J_per_mol_K": 162, "ωB97M-V_Gibbs_energy_at_1_bar_kJ_per_mol": {"298 K": 246, "500 K": 213, "700 K": 181}, "D3(BJ)_dispersion's_part_of_PBE0's_value_kJ_per_mol": 8.4}, "the_broken_bond_in_PBE0-D3(BJ)": {"ligand": "NEtMe", "distances_Å": {"Zn–N": 1.807}, "bond_order": 0.44, "relaxed_force_constant_N_per_m": 344, "ligand's_intrinsic_charge_e": -0.71, "ligand's_Bader_charge_e": -0.54, "electronic_energy_to_part_the_unrelaxed_fragments_kJ_per_mol": 297, "their_relaxation_afterwards_kJ_per_mol": {"the rest": -5, "the ligand": -2}}, "ceilings_on_the_rate": {"method": "A rough ceiling, as no path was searched: the equilibrium constant, times the rate at which the two products would rejoin if every collision of hard spheres 5 Å across did so, and at most kT/h. A barrier to rejoining, a change of spin or the need to line up makes the real rate lower, perhaps by powers of ten. It's the forward rate alone, in the high-pressure limit, so a small molecule at a reactor's pressure can be far slower, and a surface far faster. The rates aren't checked against measurements, and an error of 10 kJ/mol changes one 8-fold at 300 °C. The methods share their entropies, whose error can be tenfold too, and isn't in the spread.", "200 °C": {"log10_of_the_rate_per_s": {"ωB97M-V": -14.2, "PBE0-D3(BJ)": -12.5, "r²SCAN-D4": -12.2, "ωB97M(2)": -15.5, "CCSD(T)": -17.0}, "spread_across_methods_in_powers_of_ten": 4.8, "in_ωB97M-V": {"set_by": "the products' parting", "ΔH_kJ_per_mol": 294, "log10_of_the_prefactor_of_exp(−ΔH/RT)_per_s": 18.3}}, "300 °C": {"log10_of_the_rate_per_s": {"ωB97M-V": -8.6, "PBE0-D3(BJ)": -7.2, "r²SCAN-D4": -6.9, "ωB97M(2)": -9.7, "CCSD(T)": -10.9}, "spread_across_methods_in_powers_of_ten": 4.0, "in_ωB97M-V": {"set_by": "the products' parting", "ΔH_kJ_per_mol": 293, "log10_of_the_prefactor_of_exp(−ΔH/RT)_per_s": 18.2}}, "400 °C": {"log10_of_the_rate_per_s": {"ωB97M-V": -4.6, "PBE0-D3(BJ)": -3.5, "r²SCAN-D4": -3.2, "ωB97M(2)": -5.6, "CCSD(T)": -6.6}, "spread_across_methods_in_powers_of_ten": 3.4, "in_ωB97M-V": {"set_by": "the products' parting", "ΔH_kJ_per_mol": 293, "log10_of_the_prefactor_of_exp(−ΔH/RT)_per_s": 18.1}}}, "species": [{"species": "ZnH(NEtMe)", "name": "(ethylmethylamido)hydridozinc", "formula": "C3H9NZn", "spin": "singlet", "starts_relaxed": {"by the learned potential": 32, "by DFT, until clearly higher": 1}, "in_PBE0-D3(BJ)": {"bonds_to_the_centre": [{"ligand": "H", "count": 1, "distances_Å": {"Zn–H": 1.503}, "bond_order": 0.64, "relaxed_force_constant_N_per_m": 238, "ligand's_intrinsic_charge_e": -0.46}, {"ligand": "NEtMe", "count": 1, "distances_Å": {"Zn–N": 1.807}, "bond_order": 0.44, "relaxed_force_constant_N_per_m": 344, "ligand's_intrinsic_charge_e": -0.71}], "angles_degrees": {"H–Zn–N": [178]}, "centre's_charge_e": {"intrinsic": 1.17, "Bader": 0.87}, "dipole_moment_D": 0.52, "highest_filled_level_eV": -5.71, "orbital_gap_eV": 5.33, "zero_point_energy_kJ_per_mol": 304.7, "entropy_at_298_K_J_per_mol_K": 356, "strongest_harmonic_infrared_bands_[cm⁻¹,km/mol]": [[517, 66], [1217, 72], [2016, 118], [2939, 81], [2953, 242]], "atoms_Å": "Zn 0.000 0.000 0.000; H 1.494 -0.161 0.048; C -1.665 1.950 1.570; C -2.549 1.107 0.676; N -1.798 0.155 -0.093; C -2.625 -0.654 -0.947; H -1.118 1.324 2.282; H -2.250 2.667 2.146; H -0.938 2.517 0.979; H -3.301 0.591 1.298; H -3.124 1.772 0.009; H -3.188 -0.046 -1.673; H -2.028 -1.368 -1.519; H -3.366 -1.234 -0.375"}}, {"species": "ZnH", "name": "zinc monohydride", "formula": "HZn", "spin": "doublet", "⟨S²⟩_in_ωB97M-V": 0.756, "starts_relaxed": {"by the learned potential": 8, "by DFT, until clearly higher": 1}, "in_PBE0-D3(BJ)": {"bonds_to_the_centre": [{"ligand": "H", "count": 1, "distances_Å": {"Zn–H": 1.599}, "bond_order": 0.59, "relaxed_force_constant_N_per_m": 145, "ligand's_intrinsic_charge_e": -0.54}], "centre's_charge_e": {"intrinsic": 0.54, "Bader": 0.32}, "centre's_intrinsic_spin_population": 0.54, "dipole_moment_D": 0.49, "highest_filled_level_eV": -5.47, "orbital_gap_eV": 3.16, "zero_point_energy_kJ_per_mol": 9.4, "entropy_at_298_K_J_per_mol_K": 204, "strongest_harmonic_infrared_bands_[cm⁻¹,km/mol]": [[1575, 178]], "atoms_Å": "Zn 0.000 0.000 0.000; H -1.233 0.413 0.929"}}, {"species": "NEtMe", "name": "ethylmethylaminyl radical", "formula": "C3H8N", "smiles": "CC[N]C", "spin": "doublet", "⟨S²⟩_in_ωB97M-V": 0.754}], "notes_on_the_results": {"doubts": ["ωB97M-V's reaction energy is 25 kJ/mol below CCSD(T)'s 333 (both electronic), so the main value is unsure."]}, "run_times": ["search over shapes, conformers and spins, with the learned potential OrbMol-v2, 3 runs (2 to 14 atoms): 16 to 59 s each on 4 vCPUs (AMD EPYC, Intel Xeon).", "PBE0-D3(BJ) relaxations and vibrations, in the DFT code, 3 runs (2 to 14 atoms): 15 to 154 s each on 4 vCPUs (AMD EPYC).", "single points in four functionals, with PBE0's charges and bond orders, in the DFT code, 3 runs (2 to 14 atoms): 15 to 127 s each on 4 vCPUs (AMD EPYC).", "CCSD(T) in a triple-zeta basis, and MP2 in a quadruple-zeta one, in the DFT code (14 atoms): 65 s on 16 vCPUs (AMD EPYC).", "CCSD(T) in a triple-zeta basis, and MP2 in a quadruple-zeta one, in the DFT code (2 atoms): 11 s on 4 vCPUs (AMD EPYC).", "CCSD(T) in a triple-zeta basis, and MP2 in a quadruple-zeta one, in the DFT code (12 atoms): 94 s on 8 vCPUs (AMD EPYC).", "PBE0-D3(BJ) single points of the two unrelaxed fragments, in the DFT code (2 atoms): 7 s on 4 vCPUs (AMD EPYC)."]}